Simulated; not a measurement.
{"formula": "SrYAgS3", "space_group": "P2_1/m", "property": "dielectric response", "method": {"name": "r²SCAN perturbation theory, at 0 K", "program": "dft", "known_error": "In our tests against measurements, in r²SCAN, electronic permittivities over 5, in transition metals' compounds, were typically 16% too high (12 crystals), and static ones under 20 in those compounds were 13% off (10, mostly measured at room temperature)."}, "notes": ["In our tests on crystals that have gaps under 1.5 eV and no Pb or Bi, the electronic permittivity was up to 40% off.", "The indices and the reflectance, at normal incidence, hold well below the gap and above the vibrations, and the polarisability is by Clausius and Mossotti's relation. A single permittivity is a mean over directions, and the single index and the reflectance follow from the mean electronic permittivity. The principal indices are listed lowest first, and the birefringence is their spread.", "Tensors have x along a and y in the plane of a and b, and a Born tensor is that of the atom at its site's listed position, with a row for each direction of the field. An element's sites are numbered in the structure's order.", "The listed frequencies are harmonic, at Γ and transverse, with each degenerate set given once. Stability away from Γ wasn't calculated.", "The remaining notes are on the crystal's structure and ground state.", "r²SCAN puts Cu's and Ag's filled d levels too high, so such a compound's gap is typically 0.6 to 1.1 eV too narrow, and can close."], "caution": "Some of these results are doubtful; see the notes after them.", "structure": {"cell": {"a": 8.208, "b": 4.027, "c": 8.9, "beta": 104.22}, "sites": [["Ag", "2e", 0.0955, 0.25, 0.0861], ["Sr", "2e", 0.1981, 0.25, 0.7373], ["Y", "2e", 0.6732, 0.25, 0.6651], ["S", "2e", 0.1042, 0.25, 0.3708], ["S", "2e", 0.5606, 0.25, 0.346], ["S", "2e", 0.7456, 0.25, 0.986]], "relaxed_in": "r²SCAN", "starting_structure": "a calculated one from the Alexandria database"}, "values": {"static_permittivity": 14.1, "electronic_permittivity": 5.58, "ionic_permittivity": 8.56, "refractive_index": 2.36, "principal_refractive_indices": [2.261, 2.408, 2.415], "birefringence": 0.154, "reflectance_below_the_gap": 0.164, "electronic_polarisability_Å3_per_formula_unit": 20.6, "static_permittivity_tensor": [[13.0, 0, 2.1], [0, 14.9, 0], [2.1, 0, 14.6]], "electronic_permittivity_tensor": [[5.27, 0, 0.29], [0, 5.83, 0], [0.29, 0, 5.64]], "born_charges_e": [{"site": "Ag", "mean": 0.66, "tensor": [[0.71, 0, -0.03], [0, 0.82, 0], [0.11, 0, 0.44]]}, {"site": "Sr", "mean": 2.76, "tensor": [[2.86, 0, -0.56], [0, 2.55, 0], [-0.43, 0, 2.87]]}, {"site": "Y", "mean": 3.61, "tensor": [[2.91, 0, 1.06], [0, 4.22, 0], [0.8, 0, 3.72]]}, {"site": "S1", "mean": -2.32, "tensor": [[-2.28, 0, 0.01], [0, -2.61, 0], [-0.08, 0, -2.07]]}, {"site": "S2", "mean": -2.53, "tensor": [[-2.61, 0, -0.24], [0, -2.82, 0], [-0.21, 0, -2.14]]}, {"site": "S3", "mean": -2.18, "tensor": [[-1.58, 0, -0.23], [0, -2.15, 0], [-0.19, 0, -2.81]]}], "infrared_active_frequencies_cm-1": [54, 64, 94, 98, 112, 144, 165, 178, 191, 206, 215, 235, 242, 273, 278], "permittivity_that_each_adds": [0.04, 0.01, 0.15, 0.07, 0.5, 1.48, 1.99, 2.34, 0.02, 0.6, 0.58, 0.02, 0.6, 0.1, 0.07], "other_optical_frequencies_cm-1": [55, 69, 77, 96, 99, 116, 122, 133, 168, 187, 195, 219, 224, 228, 232, 246, 265, 293], "highest_polar_longitudinal_frequency_cm-1": 308}, "ground_state": {"method": "r²SCAN", "program": "dft", "energy_above_hull_meV_per_atom": 22, "magnetic_order": "none"}, "notes_on_the_results": {"notes": ["The k-mesh may be coarse for the vibrations. It wasn't refined further, since a small error in their forces would change the static permittivity by under 4%.", "The least direct gap is only 1.42 eV in r²SCAN, whose gaps are usually too narrow, so the electronic permittivity and the figures that grow with it may be too large. In our tests r²SCAN's ε∞ was 7% above measurement in GaAs, but 29% in Cu₂O, whose band edge has d states.", "Of the 8.56 that the ions add to the mean permittivity, 2.34 comes from the vibration at 178 cm⁻¹ (kinetic energy 75% S and 21% Y), 1.99 from that at 165 cm⁻¹ (65% S and 23% Y) and 1.48 from that at 144 cm⁻¹ (59% Sr, 27% S and 13% Y). The lowest vibration that adds 0.1 or more is at 94 cm⁻¹ (57% Ag, 18% Sr and 15% S), and adds 0.15. The polar vibrations' mean frequency, weighted by what each adds and taken over inverse squares, is 163 cm⁻¹.", "The lowest optical vibration's kinetic energy is 52% Ag, 27% Sr and 11% S, and the highest one's 97% S.", "The structure's symmetry forbids piezoelectricity.", "The remaining notes are on the crystal's structure and ground state.", "Another structure of this formula, one from OQMD in space group C2/m, lies 19 meV per atom below the crystal."]}, "run_times": {"this_property": ["r²SCAN DFPT Γ-point phonons, permittivity and Born charges with their ground state (12 atoms, 80 k-points, further k-points of its own for the field's response): 90 s on 16 vCPUs (Intel Xeon)."]}}